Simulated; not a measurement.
{"material": "amorphous Sc₀.₉Ga₀.₁O₁.₅ on GaN", "family": "amorphous insulators on GaN and silicon carbide", "design": {"channel": "GaN", "host": "Sc", "guest": "Ga", "share": 0.1, "nitrogen": 0}, "what": "one periodic stack of amorphous Sc₀.₉Ga₀.₁O₁.₅ and GaN(0001), with two interfaces", "formula": "Ga125Sc41H18N120O78", "method": "Quenched from the melt with the learned potential PET-MAD, and partly relaxed in r²SCAN with the channel's inner planes held. The barriers use this stack's line-up, HSE06 edges for the channel, and dielectric-dependent PBE0 edges for the vibrating glass. The channel is two mirrored halves, whose backs are capped with hydrogen and face each other across a gap.", "check_against_measurements": {"summary": "Barriers for holes were compared with 18 photoemission values from three groups, mostly of simple oxides on GaN. A change of insulator within one group's values was 0.63 eV off, against 1.03 eV for predicting no change, but among the metal oxides alone it was hardly better than predicting no change. Barriers for electrons failed the same check (1.6 eV off, no better than no change), and oxynitrides, the interface's own dipole and the other properties are unchecked.", "properties": {"barrier for holes": {"bar": "missed, with an error in a change of 0.63 eV, where 0.5 was allowed and predicting no change gives 1.03", "least_change_taken_as_resolved": "0.65 eV"}}, "failed": {"barrier for electrons": "an error in a change of 1.63 eV, against a bar of 0.50 and 1.60 for predicting no change"}}, "known_limit": "Against 12 measured cases on GaN and SiC, ten of this method's conduction edges were within about 0.8 eV, as often high as low. MgO's was about 3 eV too low, and that of an oxide of Al and Ti 1.5 eV too high. So a change in the barrier for electrons between insulators was no better than predicting none.", "caveats": ["By our own rule, a cell is partly crystallised if its cations' strongest Bragg peak is over half a perfect crystal's. Glassy ones have 0.15 to 0.4 of it, and some lie between.", "The hybrid's gaps of these glasses can miss those of real films by about 2 eV either way. Silica's is 9.9 eV against a measured 8.9 (Afanas'ev and Stesmans, 2000), and MgO's barriers on GaN are 2.3 eV for holes and 0.1 for electrons, against a measured 1.2 and 2.8 (Supardan and colleagues, 2019)."], "quench_ps": 13.8, "partly_crystallised": false, "strongest_bragg_peak_of_the_cations": 0.345, "barriers_ev": {"electrons": 1.635, "holes": 1.121}, "r2scan_gap_at_one_k_point_ev": 2.308, "largest_force_left_ev_angstrom": 0.144, "structure_from_learned_potential": {"lattice_angstrom": [[9.567, 5.524, 0.0], [-9.567, 5.524, 0.0], [0.0, 0.0, 46.581]], "sites_fractional": [["Ga", 0.997, 0.4997, 0.6035], ["Ga", 0.1632, 0.8322, 0.6009], ["Ga", 0.9949, 0.9975, 0.6012], ["Ga", 0.1664, 0.3338, 0.6023], ["Ga", 0.3272, 0.6636, 0.6025], ["Ga", 0.3311, 0.1662, 0.6012], ["Ga", 0.4967, 0.4965, 0.6013], ["Ga", 0.6623, 0.8369, 0.6025], ["Ga", 0.4983, 0.9988, 0.6017], ["Ga", 0.6658, 0.3351, 0.6033], ["Ga", 0.8311, 0.6669, 0.6029], ["Ga", 0.8288, 0.1673, 0.6009], ["N", 0.1624, 0.6644, 0.5885], ["N", 0.3318, 0.9988, 0.5883], ["N", 0.1633, 0.1656, 0.5884], ["N", 0.3313, 0.4986, 0.5881], ["N", 0.4943, 0.8306, 0.5885], ["N", 0.4993, 0.3323, 0.5883], ["N", 0.6638, 0.6685, 0.5895], ["N", 0.8278, 0.0, 0.5878], ["N", 0.6624, 0.1676, 0.5884], ["N", 0.8327, 0.5013, 0.5887], ["N", 0.9966, 0.8322, 0.5881], ["N", 0.9986, 0.334, 0.5891], ["Ga", 0.1661, 0.6659, 0.5467], ["Ga", 0.3333, 0.9998, 0.5464], ["Ga", 0.1662, 0.1667, 0.5465], ["Ga", 0.3331, 0.4998, 0.5464], ["Ga", 0.4993, 0.8328, 0.5466], ["Ga", 0.5005, 0.3332, 0.5465], ["Ga", 0.6667, 0.6673, 0.547], ["Ga", 0.8323, 0.9999, 0.5463], ["Ga", 0.6659, 0.1671, 0.5465], ["Ga", 0.8336, 0.5003, 0.547], ["Ga", 0.9993, 0.833, 0.5464], ["Ga", 0.0002, 0.334, 0.5468], ["N", 0.0, 0.5, 0.5328], ["N", 0.1667, 0.8333, 0.5328], ["N", 0.0, 0.0, 0.5328], ["N", 0.1667, 0.3333, 0.5328], ["N", 0.3333, 0.6667, 0.5328], ["N", 0.3333, 0.1667, 0.5328], ["N", 0.5, 0.5, 0.5328], ["N", 0.6667, 0.8333, 0.5328], ["N", 0.5, 0.0, 0.5328], ["N", 0.6667, 0.3333, 0.5328], ["N", 0.8333, 0.6667, 0.5328], ["N", 0.8333, 0.1667, 0.5328], ["Ga", 0.0, 0.5, 0.4908], ["Ga", 0.1667, 0.8333, 0.4908], ["Ga", 0.0, 0.0, 0.4908], ["Ga", 0.1667, 0.3333, 0.4908], ["Ga", 0.3333, 0.6667, 0.4908], ["Ga", 0.3333, 0.1667, 0.4908], ["Ga", 0.5, 0.5, 0.4908], ["Ga", 0.6667, 0.8333, 0.4908], ["Ga", 0.5, 0.0, 0.4908], ["Ga", 0.6667, 0.3333, 0.4908], ["Ga", 0.8333, 0.6667, 0.4908], ["Ga", 0.8333, 0.1667, 0.4908], ["N", 0.1667, 0.6667, 0.4771], ["N", 0.3333, 1.0, 0.4771], ["N", 0.1667, 0.1667, 0.4771], ["N", 0.3333, 0.5, 0.4771], ["N", 0.5, 0.8333, 0.4771], ["N", 0.5, 0.3333, 0.4771], ["N", 0.6667, 0.6667, 0.4771], ["N", 0.8333, 1.0, 0.4771], ["N", 0.6667, 0.1667, 0.4771], ["N", 0.8333, 0.5, 0.4771], ["N", 0.0, 0.8333, 0.4771], ["N", 1.0, 0.3333, 0.4771], ["Ga", 0.1667, 0.6667, 0.4351], ["Ga", 0.3333, 1.0, 0.4351], ["Ga", 0.1667, 0.1667, 0.4351], ["Ga", 0.3333, 0.5, 0.4351], ["Ga", 0.5, 0.8333, 0.4351], ["Ga", 0.5, 0.3333, 0.4351], ["Ga", 0.6667, 0.6667, 0.4351], ["Ga", 0.8333, 1.0, 0.4351], ["Ga", 0.6667, 0.1667, 0.4351], ["Ga", 0.8333, 0.5, 0.4351], ["Ga", 0.0, 0.8333, 0.4351], ["Ga", 1.0, 0.3333, 0.4351], ["N", 0.0, 0.5, 0.4213], ["N", 0.1667, 0.8333, 0.4213], ["N", 0.0, 0.0, 0.4213], ["N", 0.1667, 0.3333, 0.4213], ["N", 0.3333, 0.6667, 0.4213], ["N", 0.3333, 0.1667, 0.4213], ["N", 0.5, 0.5, 0.4213], ["N", 0.6667, 0.8333, 0.4213], ["N", 0.5, 0.0, 0.4213], ["N", 0.6667, 0.3333, 0.4213], ["N", 0.8333, 0.6667, 0.4213], ["N", 0.8333, 0.1667, 0.4213], ["Ga", 0.0, 0.5, 0.3793], ["Ga", 0.1667, 0.8333, 0.3793], ["Ga", 0.0, 0.0, 0.3793], ["Ga", 0.1667, 0.3333, 0.3793], ["Ga", 0.3333, 0.6667, 0.3793], ["Ga", 0.3333, 0.1667, 0.3793], ["Ga", 0.5, 0.5, 0.3793], ["Ga", 0.6667, 0.8333, 0.3793], ["Ga", 0.5, 0.0, 0.3793], ["Ga", 0.6667, 0.3333, 0.3793], ["Ga", 0.8333, 0.6667, 0.3793], ["Ga", 0.8333, 0.1667, 0.3793], ["N", 0.1667, 0.6667, 0.3656], ["N", 0.3333, 1.0, 0.3656], ["N", 0.1667, 0.1667, 0.3656], ["N", 0.3333, 0.5, 0.3656], ["N", 0.5, 0.8333, 0.3656], ["N", 0.5, 0.3333, 0.3656], ["N", 0.6667, 0.6667, 0.3656], ["N", 0.8333, 1.0, 0.3656], ["N", 0.6667, 0.1667, 0.3656], ["N", 0.8333, 0.5, 0.3656], ["N", 0.0, 0.8333, 0.3656], ["N", 1.0, 0.3333, 0.3656], ["H", 0.3333, 1.0, 0.3437], ["H", 0.1667, 0.1667, 0.3437], ["H", 0.3333, 0.5, 0.3437], ["H", 0.5, 0.8333, 0.3437], ["H", 0.6667, 0.6667, 0.3437], ["H", 0.6667, 0.1667, 0.3437], ["H", 0.8333, 0.5, 0.3437], ["H", 0.0, 0.8333, 0.3437], ["H", 1.0, 0.3333, 0.3437], ["Ga", 0.0008, 0.4999, 0.0007], ["Ga", 0.1716, 0.8336, 0.9978], ["Ga", 0.0014, 0.0014, 0.0069], ["Ga", 0.1732, 0.3395, 0.9999], ["Ga", 0.3366, 0.6683, 0.9999], ["Ga", 0.3352, 0.1672, 0.9981], ["Ga", 0.5014, 0.5011, 0.9982], ["Ga", 0.6687, 0.8338, 0.9977], ["Ga", 0.5075, 0.0016, 0.9997], ["Ga", 0.666, 0.3325, 0.9971], ["Ga", 0.8326, 0.6655, 0.0002], ["Ga", 0.8407, 0.1684, 0.0023], ["N", 0.1681, 0.6677, 0.0134], ["N", 0.3365, 0.9993, 0.0125], ["N", 0.1688, 0.169, 0.0135], ["N", 0.3386, 0.5037, 0.0142], ["N", 0.505, 0.8342, 0.0136], ["N", 0.5002, 0.3347, 0.0128], ["N", 0.6684, 0.6685, 0.013], ["N", 0.8325, 0.9961, 0.015], ["N", 0.6716, 0.1691, 0.0135], ["N", 0.8323, 0.4987, 0.0133], ["N", 0.0045, 0.8339, 0.0128], ["N", 0.0053, 0.3369, 0.0146], ["Ga", 0.1673, 0.6668, 0.0554], ["Ga", 0.3339, 0.9998, 0.0548], ["Ga", 0.1691, 0.1691, 0.0562], ["Ga", 0.3349, 0.5011, 0.0556], ["Ga", 0.501, 0.8334, 0.0554], ["Ga", 0.5006, 0.3341, 0.0547], ["Ga", 0.6661, 0.6668, 0.0551], ["Ga", 0.8312, 0.9987, 0.0568], ["Ga", 0.6666, 0.1676, 0.0554], ["Ga", 0.8324, 0.4987, 0.0553], ["Ga", 0.0008, 0.8315, 0.0561], ["Ga", 0.0013, 0.3344, 0.0561], ["N", 0.0, 0.5, 0.0695], ["N", 0.1667, 0.8333, 0.0695], ["N", 0.0, 0.0, 0.0695], ["N", 0.1667, 0.3333, 0.0695], ["N", 0.3333, 0.6667, 0.0695], ["N", 0.3333, 0.1667, 0.0695], ["N", 0.5, 0.5, 0.0695], ["N", 0.6667, 0.8333, 0.0695], ["N", 0.5, 0.0, 0.0695], ["N", 0.6667, 0.3333, 0.0695], ["N", 0.8333, 0.6667, 0.0695], ["N", 0.8333, 0.1667, 0.0695], ["Ga", 0.0, 0.5, 0.1115], ["Ga", 0.1667, 0.8333, 0.1115], ["Ga", 0.0, 0.0, 0.1115], ["Ga", 0.1667, 0.3333, 0.1115], ["Ga", 0.3333, 0.6667, 0.1115], ["Ga", 0.3333, 0.1667, 0.1115], ["Ga", 0.5, 0.5, 0.1115], ["Ga", 0.6667, 0.8333, 0.1115], ["Ga", 0.5, 0.0, 0.1115], ["Ga", 0.6667, 0.3333, 0.1115], ["Ga", 0.8333, 0.6667, 0.1115], ["Ga", 0.8333, 0.1667, 0.1115], ["N", 0.1667, 0.6667, 0.1253], ["N", 0.3333, 1.0, 0.1253], ["N", 0.1667, 0.1667, 0.1253], ["N", 0.3333, 0.5, 0.1253], ["N", 0.5, 0.8333, 0.1253], ["N", 0.5, 0.3333, 0.1253], ["N", 0.6667, 0.6667, 0.1253], ["N", 0.8333, 1.0, 0.1253], ["N", 0.6667, 0.1667, 0.1253], ["N", 0.8333, 0.5, 0.1253], ["N", 0.0, 0.8333, 0.1253], ["N", 1.0, 0.3333, 0.1253], ["Ga", 0.1667, 0.6667, 0.1673], ["Ga", 0.3333, 1.0, 0.1673], ["Ga", 0.1667, 0.1667, 0.1673], ["Ga", 0.3333, 0.5, 0.1673], ["Ga", 0.5, 0.8333, 0.1673], ["Ga", 0.5, 0.3333, 0.1673], ["Ga", 0.6667, 0.6667, 0.1673], ["Ga", 0.8333, 1.0, 0.1673], ["Ga", 0.6667, 0.1667, 0.1673], ["Ga", 0.8333, 0.5, 0.1673], ["Ga", 0.0, 0.8333, 0.1673], ["Ga", 1.0, 0.3333, 0.1673], ["N", 0.0, 0.5, 0.181], ["N", 0.1667, 0.8333, 0.181], ["N", 0.0, 0.0, 0.181], ["N", 0.1667, 0.3333, 0.181], ["N", 0.3333, 0.6667, 0.181], ["N", 0.3333, 0.1667, 0.181], ["N", 0.5, 0.5, 0.181], ["N", 0.6667, 0.8333, 0.181], ["N", 0.5, 0.0, 0.181], ["N", 0.6667, 0.3333, 0.181], ["N", 0.8333, 0.6667, 0.181], ["N", 0.8333, 0.1667, 0.181], ["Ga", 0.0, 0.5, 0.223], ["Ga", 0.1667, 0.8333, 0.223], ["Ga", 0.0, 0.0, 0.223], ["Ga", 0.1667, 0.3333, 0.223], ["Ga", 0.3333, 0.6667, 0.223], ["Ga", 0.3333, 0.1667, 0.223], ["Ga", 0.5, 0.5, 0.223], ["Ga", 0.6667, 0.8333, 0.223], ["Ga", 0.5, 0.0, 0.223], ["Ga", 0.6667, 0.3333, 0.223], ["Ga", 0.8333, 0.6667, 0.223], ["Ga", 0.8333, 0.1667, 0.223], ["N", 0.1667, 0.6667, 0.2368], ["N", 0.3333, 1.0, 0.2368], ["N", 0.1667, 0.1667, 0.2368], ["N", 0.3333, 0.5, 0.2368], ["N", 0.5, 0.8333, 0.2368], ["N", 0.5, 0.3333, 0.2368], ["N", 0.6667, 0.6667, 0.2368], ["N", 0.8333, 1.0, 0.2368], ["N", 0.6667, 0.1667, 0.2368], ["N", 0.8333, 0.5, 0.2368], ["N", 0.0, 0.8333, 0.2368], ["N", 1.0, 0.3333, 0.2368], ["H", 0.3333, 1.0, 0.2587], ["H", 0.1667, 0.1667, 0.2587], ["H", 0.3333, 0.5, 0.2587], ["H", 0.5, 0.8333, 0.2587], ["H", 0.6667, 0.6667, 0.2587], ["H", 0.6667, 0.1667, 0.2587], ["H", 0.8333, 0.5, 0.2587], ["H", 0.0, 0.8333, 0.2587], ["H", 1.0, 0.3333, 0.2587], ["O", 0.4936, 0.9935, 0.6424], ["Sc", 0.8774, 0.6713, 0.7256], ["O", 0.1449, 0.1555, 0.6879], ["Sc", 0.1641, 0.4972, 0.6705], ["O", 0.084, 0.8472, 0.8461], ["O", 0.8367, 0.2312, 0.9162], ["Sc", 0.3244, 0.3007, 0.6696], ["Sc", 0.0088, 0.3375, 0.9415], ["O", 0.963, 0.8154, 0.6918], ["Sc", 0.8233, 0.3381, 0.6696], ["Sc", 0.0511, 0.7308, 0.7787], ["O", 0.6432, 0.3132, 0.9586], ["Sc", 0.1605, 0.5705, 0.8834], ["Sc", 0.2586, 0.7597, 0.7277], ["O", 0.3452, 0.6844, 0.9603], ["O", 0.3116, 0.9996, 0.693], ["O", 0.35, 0.0834, 0.8473], ["Sc", 0.6803, 0.6788, 0.9375], ["Sc", 0.5044, 0.111, 0.874], ["Sc", 0.6539, 0.0224, 0.8262], ["O", 0.3319, 0.1553, 0.6407], ["O", 0.1002, 0.8038, 0.7364], ["O", 0.9911, 0.0381, 0.7389], ["Ga", 0.6914, 0.1826, 0.7692], ["O", 0.3631, 0.41, 0.7563], ["Sc", 0.6132, 0.5477, 0.8732], ["O", 0.1638, 0.8075, 0.9573], ["O", 0.5225, 0.6164, 0.9045], ["O", 0.3176, 0.6352, 0.6416], ["Sc", 0.3505, 0.8502, 0.9372], ["O", 0.4949, 0.3243, 0.6912], ["Sc", 0.8299, 0.1744, 0.8771], ["O", 0.8472, 0.0846, 0.8398], ["Sc", 0.532, 0.7902, 0.8819], ["O", 0.4345, 0.0291, 0.9116], ["O", 0.3669, 0.8112, 0.7991], ["O", 0.8919, 0.7727, 0.7712], ["O", 0.6657, 0.5764, 0.7354], ["O", 0.8176, 0.1707, 0.6409], ["O", 0.9804, 0.3109, 0.6876], ["O", 0.2815, 0.1245, 0.7414], ["O", 0.6559, 0.1559, 0.6898], ["O", 0.4923, 0.9284, 0.8537], ["O", 0.8785, 0.1566, 0.9645], ["O", 0.0308, 0.0815, 0.7983], ["Sc", 0.5118, 0.8726, 0.7673], ["Sc", 0.8635, 0.4142, 0.8327], ["Sc", 0.8745, 0.9392, 0.7746], ["O", 0.6434, 0.8452, 0.6433], ["Sc", 0.4776, 0.2087, 0.9352], ["O", 0.6948, 0.8508, 0.9574], ["Sc", 0.9371, 0.7022, 0.8718], ["O", 0.4282, 0.6131, 0.8027], ["Ga", 0.3302, 0.9953, 0.6545], ["O", 0.6178, 0.5377, 0.7984], ["O", 0.6465, 0.6655, 0.6846], ["O", 0.239, 0.6655, 0.8461], ["O", 0.0214, 0.5636, 0.8065], ["O", 0.5877, 0.2567, 0.7526], ["O", 0.4449, 0.7255, 0.7359], ["O", 0.7894, 0.6727, 0.901], ["Sc", 0.2456, 0.6032, 0.8053], ["Sc", 0.4887, 0.155, 0.7125], ["O", 0.1618, 0.4352, 0.9102], ["O", 0.9901, 0.3644, 0.8557], ["Sc", 0.7113, 0.039, 0.9393], ["O", 0.8373, 0.6716, 0.9604], ["O", 0.695, 0.2055, 0.8535], ["O", 0.3464, 0.7235, 0.9039], ["O", 0.9598, 0.9885, 0.6397], ["Ga", 0.3498, 0.25, 0.8628], ["O", 0.4471, 0.4205, 0.8459], ["Sc", 0.2943, 0.862, 0.834], ["O", 0.8267, 0.3061, 0.7937], ["Sc", 0.0141, 0.6818, 0.6665], ["O", 0.3218, 0.154, 0.9596], ["O", 0.3105, 0.2045, 0.7963], ["O", 0.4919, 0.484, 0.6415], ["Sc", 0.6795, 0.4675, 0.766], ["O", 0.0385, 0.6421, 0.8991], ["O", 0.1886, 0.3717, 0.9614], ["Sc", 0.395, 0.4174, 0.8026], ["O", 0.1664, 0.3277, 0.6424], ["O", 0.1705, 0.8383, 0.6408], ["O", 0.2063, 0.9197, 0.7955], ["O", 0.4802, 0.2842, 0.8918], ["O", 0.8816, 0.5292, 0.754], ["Sc", 0.4673, 0.5577, 0.728], ["O", 0.7358, 0.061, 0.7508], ["Sc", 0.8986, 0.1458, 0.7227], ["Sc", 0.1339, 0.9942, 0.714], ["Sc", 0.8192, 0.8358, 0.667], ["O", 0.5075, 0.5296, 0.9587], ["O", 0.9896, 0.4932, 0.9603], ["O", 0.5263, 0.992, 0.9601], ["Sc", 0.1758, 0.2264, 0.7626], ["O", 0.1716, 0.383, 0.8011], ["O", 0.6301, 0.7189, 0.8517], ["O", 0.3432, 0.4968, 0.6895], ["Sc", 0.6591, 0.4924, 0.669], ["O", 0.6894, 0.3607, 0.6423], ["O", 0.1582, 0.6544, 0.6914], ["O", 0.6853, 0.9669, 0.8979], ["O", 0.8338, 0.6739, 0.6427], ["O", 0.7942, 0.5331, 0.8517], ["O", 0.1645, 0.1834, 0.8528], ["Sc", 0.9851, 0.6495, 0.9406], ["O", 0.0013, 0.5036, 0.644], ["O", 0.8129, 0.0102, 0.6857], ["O", 0.0333, 0.2977, 0.7482], ["O", 0.4182, 0.9629, 0.7433], ["O", 0.1713, 0.6283, 0.7614], ["O", 0.6779, 0.8703, 0.795], ["Ga", 0.6122, 0.6951, 0.8127], ["Sc", 0.1566, 0.0313, 0.8241], ["Sc", 0.4855, 0.6452, 0.661], ["O", 0.5561, 0.0653, 0.7945], ["Sc", 0.3419, 0.5349, 0.9357], ["O", 0.8388, 0.5209, 0.69], ["Sc", 0.3714, 0.0777, 0.7742], ["Sc", 0.9978, 0.1606, 0.6622], ["Sc", 0.0447, 0.2359, 0.8294], ["Sc", 0.9998, 0.4393, 0.7682], ["Ga", 0.6674, 0.027, 0.663]]}, "structure_after_r2scan": {"lattice_angstrom": [[9.567, 5.524, 0.0], [-9.567, 5.524, 0.0], [0.0, 0.0, 46.581]], "sites_fractional": [["Ga", 0.9959, 0.5, 0.6038], ["Ga", 0.1619, 0.8322, 0.6013], ["Ga", 0.9938, 0.9977, 0.6017], ["Ga", 0.1652, 0.3338, 0.6026], ["Ga", 0.3261, 0.6635, 0.6027], ["Ga", 0.33, 0.1664, 0.6015], ["Ga", 0.4955, 0.4963, 0.6015], ["Ga", 0.6611, 0.837, 0.6027], ["Ga", 0.4969, 0.9987, 0.6023], ["Ga", 0.6648, 0.3351, 0.6035], ["Ga", 0.8302, 0.6671, 0.6032], ["Ga", 0.8279, 0.1676, 0.6012], ["N", 0.1615, 0.6647, 0.5888], ["N", 0.3307, 0.999, 0.5885], ["N", 0.1624, 0.1657, 0.5886], ["N", 0.3303, 0.4987, 0.5883], ["N", 0.4932, 0.8312, 0.5887], ["N", 0.4983, 0.3324, 0.5884], ["N", 0.6628, 0.6686, 0.5897], ["N", 0.827, 0.0004, 0.588], ["N", 0.6612, 0.1672, 0.5887], ["N", 0.8316, 0.5014, 0.5889], ["N", 0.9959, 0.8326, 0.5883], ["N", 0.9978, 0.3345, 0.5893], ["Ga", 0.1659, 0.6659, 0.5469], ["Ga", 0.3334, 0.9999, 0.5466], ["Ga", 0.1661, 0.1668, 0.5467], ["Ga", 0.3329, 0.4998, 0.5466], ["Ga", 0.4991, 0.8329, 0.5468], ["Ga", 0.5004, 0.3333, 0.5466], ["Ga", 0.6666, 0.6673, 0.5471], ["Ga", 0.8323, 0.9999, 0.5464], ["Ga", 0.6657, 0.167, 0.5468], ["Ga", 0.8335, 0.5004, 0.5471], ["Ga", 0.9993, 0.833, 0.5466], ["Ga", 0.0002, 0.3341, 0.547], ["N", 0.0, 0.5, 0.5328], ["N", 0.1667, 0.8333, 0.5328], ["N", 0.0, 0.0, 0.5328], ["N", 0.1667, 0.3333, 0.5328], ["N", 0.3333, 0.6667, 0.5328], ["N", 0.3333, 0.1667, 0.5328], ["N", 0.5, 0.5, 0.5328], ["N", 0.6667, 0.8333, 0.5328], ["N", 0.5, 0.0, 0.5328], ["N", 0.6667, 0.3333, 0.5328], ["N", 0.8333, 0.6667, 0.5328], ["N", 0.8333, 0.1667, 0.5328], ["Ga", 0.0, 0.5, 0.4908], ["Ga", 0.1667, 0.8333, 0.4908], ["Ga", 0.0, 0.0, 0.4908], ["Ga", 0.1667, 0.3333, 0.4908], ["Ga", 0.3333, 0.6667, 0.4908], ["Ga", 0.3333, 0.1667, 0.4908], ["Ga", 0.5, 0.5, 0.4908], ["Ga", 0.6667, 0.8333, 0.4908], ["Ga", 0.5, 0.0, 0.4908], ["Ga", 0.6667, 0.3333, 0.4908], ["Ga", 0.8333, 0.6667, 0.4908], ["Ga", 0.8333, 0.1667, 0.4908], ["N", 0.1667, 0.6667, 0.4771], ["N", 0.3333, 1.0, 0.4771], ["N", 0.1667, 0.1667, 0.4771], ["N", 0.3333, 0.5, 0.4771], ["N", 0.5, 0.8333, 0.4771], ["N", 0.5, 0.3333, 0.4771], ["N", 0.6667, 0.6667, 0.4771], ["N", 0.8333, 1.0, 0.4771], ["N", 0.6667, 0.1667, 0.4771], ["N", 0.8333, 0.5, 0.4771], ["N", 0.0, 0.8333, 0.4771], ["N", 1.0, 0.3333, 0.4771], ["Ga", 0.1667, 0.6667, 0.4351], ["Ga", 0.3333, 1.0, 0.4351], ["Ga", 0.1667, 0.1667, 0.4351], ["Ga", 0.3333, 0.5, 0.4351], ["Ga", 0.5, 0.8333, 0.4351], ["Ga", 0.5, 0.3333, 0.4351], ["Ga", 0.6667, 0.6667, 0.4351], ["Ga", 0.8333, 1.0, 0.4351], ["Ga", 0.6667, 0.1667, 0.4351], ["Ga", 0.8333, 0.5, 0.4351], ["Ga", 0.0, 0.8333, 0.4351], ["Ga", 1.0, 0.3333, 0.4351], ["N", 0.0, 0.5, 0.4213], ["N", 0.1667, 0.8333, 0.4213], ["N", 0.0, 0.0, 0.4213], ["N", 0.1667, 0.3333, 0.4213], ["N", 0.3333, 0.6667, 0.4213], ["N", 0.3333, 0.1667, 0.4213], ["N", 0.5, 0.5, 0.4213], ["N", 0.6667, 0.8333, 0.4213], ["N", 0.5, 0.0, 0.4213], ["N", 0.6667, 0.3333, 0.4213], ["N", 0.8333, 0.6667, 0.4213], ["N", 0.8333, 0.1667, 0.4213], ["Ga", 0.0, 0.5, 0.3793], ["Ga", 0.1667, 0.8333, 0.3793], ["Ga", 0.0, 0.0, 0.3793], ["Ga", 0.1667, 0.3333, 0.3793], ["Ga", 0.3333, 0.6667, 0.3793], ["Ga", 0.3333, 0.1667, 0.3793], ["Ga", 0.5, 0.5, 0.3793], ["Ga", 0.6667, 0.8333, 0.3793], ["Ga", 0.5, 0.0, 0.3793], ["Ga", 0.6667, 0.3333, 0.3793], ["Ga", 0.8333, 0.6667, 0.3793], ["Ga", 0.8333, 0.1667, 0.3793], ["N", 0.1667, 0.6667, 0.3656], ["N", 0.3333, 1.0, 0.3656], ["N", 0.1667, 0.1667, 0.3656], ["N", 0.3333, 0.5, 0.3656], ["N", 0.5, 0.8333, 0.3656], ["N", 0.5, 0.3333, 0.3656], ["N", 0.6667, 0.6667, 0.3656], ["N", 0.8333, 1.0, 0.3656], ["N", 0.6667, 0.1667, 0.3656], ["N", 0.8333, 0.5, 0.3656], ["N", 0.0, 0.8333, 0.3656], ["N", 1.0, 0.3333, 0.3656], ["H", 0.3333, 1.0, 0.3437], ["H", 0.1667, 0.1667, 0.3437], ["H", 0.3333, 0.5, 0.3437], ["H", 0.5, 0.8333, 0.3437], ["H", 0.6667, 0.6667, 0.3437], ["H", 0.6667, 0.1667, 0.3437], ["H", 0.8333, 0.5, 0.3437], ["H", 0.0, 0.8333, 0.3437], ["H", 1.0, 0.3333, 0.3437], ["Ga", 0.0008, 0.5004, 0.0005], ["Ga", 0.1715, 0.8333, 0.9977], ["Ga", 0.0016, 0.0023, 0.0064], ["Ga", 0.1736, 0.34, 0.0], ["Ga", 0.3368, 0.6682, 0.9999], ["Ga", 0.3359, 0.1669, 0.9983], ["Ga", 0.5015, 0.5012, 0.9984], ["Ga", 0.6692, 0.8338, 0.9982], ["Ga", 0.5072, 0.0013, 0.9996], ["Ga", 0.6664, 0.3325, 0.9973], ["Ga", 0.8329, 0.6656, 0.0006], ["Ga", 0.8407, 0.1684, 0.0024], ["N", 0.1683, 0.6678, 0.0134], ["N", 0.3365, 0.9987, 0.0126], ["N", 0.1696, 0.1695, 0.0134], ["N", 0.339, 0.5042, 0.0143], ["N", 0.505, 0.8343, 0.0137], ["N", 0.5007, 0.3347, 0.0129], ["N", 0.6686, 0.6687, 0.0134], ["N", 0.8329, 0.9964, 0.0152], ["N", 0.6717, 0.1688, 0.0135], ["N", 0.8328, 0.4989, 0.0134], ["N", 0.0051, 0.8348, 0.0128], ["N", 0.0056, 0.3376, 0.0146], ["Ga", 0.1672, 0.6668, 0.0553], ["Ga", 0.3339, 0.9996, 0.0548], ["Ga", 0.1692, 0.1691, 0.056], ["Ga", 0.335, 0.5012, 0.0556], ["Ga", 0.5008, 0.8335, 0.0553], ["Ga", 0.5006, 0.3342, 0.0547], ["Ga", 0.666, 0.6668, 0.0552], ["Ga", 0.8313, 0.9987, 0.0568], ["Ga", 0.6665, 0.1673, 0.0553], ["Ga", 0.8324, 0.4986, 0.0553], ["Ga", 0.0011, 0.8319, 0.0559], ["Ga", 0.0013, 0.3347, 0.056], ["N", 0.0, 0.5, 0.0695], ["N", 0.1667, 0.8333, 0.0695], ["N", 0.0, 0.0, 0.0695], ["N", 0.1667, 0.3333, 0.0695], ["N", 0.3333, 0.6667, 0.0695], ["N", 0.3333, 0.1667, 0.0695], ["N", 0.5, 0.5, 0.0695], ["N", 0.6667, 0.8333, 0.0695], ["N", 0.5, 0.0, 0.0695], ["N", 0.6667, 0.3333, 0.0695], ["N", 0.8333, 0.6667, 0.0695], ["N", 0.8333, 0.1667, 0.0695], ["Ga", 0.0, 0.5, 0.1115], ["Ga", 0.1667, 0.8333, 0.1115], ["Ga", 0.0, 0.0, 0.1115], ["Ga", 0.1667, 0.3333, 0.1115], ["Ga", 0.3333, 0.6667, 0.1115], ["Ga", 0.3333, 0.1667, 0.1115], ["Ga", 0.5, 0.5, 0.1115], ["Ga", 0.6667, 0.8333, 0.1115], ["Ga", 0.5, 0.0, 0.1115], ["Ga", 0.6667, 0.3333, 0.1115], ["Ga", 0.8333, 0.6667, 0.1115], ["Ga", 0.8333, 0.1667, 0.1115], ["N", 0.1667, 0.6667, 0.1253], ["N", 0.3333, 1.0, 0.1253], ["N", 0.1667, 0.1667, 0.1253], ["N", 0.3333, 0.5, 0.1253], ["N", 0.5, 0.8333, 0.1253], ["N", 0.5, 0.3333, 0.1253], ["N", 0.6667, 0.6667, 0.1253], ["N", 0.8333, 1.0, 0.1253], ["N", 0.6667, 0.1667, 0.1253], ["N", 0.8333, 0.5, 0.1253], ["N", 0.0, 0.8333, 0.1253], ["N", 1.0, 0.3333, 0.1253], ["Ga", 0.1667, 0.6667, 0.1673], ["Ga", 0.3333, 1.0, 0.1673], ["Ga", 0.1667, 0.1667, 0.1673], ["Ga", 0.3333, 0.5, 0.1673], ["Ga", 0.5, 0.8333, 0.1673], ["Ga", 0.5, 0.3333, 0.1673], ["Ga", 0.6667, 0.6667, 0.1673], ["Ga", 0.8333, 1.0, 0.1673], ["Ga", 0.6667, 0.1667, 0.1673], ["Ga", 0.8333, 0.5, 0.1673], ["Ga", 0.0, 0.8333, 0.1673], ["Ga", 1.0, 0.3333, 0.1673], ["N", 0.0, 0.5, 0.181], ["N", 0.1667, 0.8333, 0.181], ["N", 0.0, 0.0, 0.181], ["N", 0.1667, 0.3333, 0.181], ["N", 0.3333, 0.6667, 0.181], ["N", 0.3333, 0.1667, 0.181], ["N", 0.5, 0.5, 0.181], ["N", 0.6667, 0.8333, 0.181], ["N", 0.5, 0.0, 0.181], ["N", 0.6667, 0.3333, 0.181], ["N", 0.8333, 0.6667, 0.181], ["N", 0.8333, 0.1667, 0.181], ["Ga", 0.0, 0.5, 0.223], ["Ga", 0.1667, 0.8333, 0.223], ["Ga", 0.0, 0.0, 0.223], ["Ga", 0.1667, 0.3333, 0.223], ["Ga", 0.3333, 0.6667, 0.223], ["Ga", 0.3333, 0.1667, 0.223], ["Ga", 0.5, 0.5, 0.223], ["Ga", 0.6667, 0.8333, 0.223], ["Ga", 0.5, 0.0, 0.223], ["Ga", 0.6667, 0.3333, 0.223], ["Ga", 0.8333, 0.6667, 0.223], ["Ga", 0.8333, 0.1667, 0.223], ["N", 0.1667, 0.6667, 0.2368], ["N", 0.3333, 1.0, 0.2368], ["N", 0.1667, 0.1667, 0.2368], ["N", 0.3333, 0.5, 0.2368], ["N", 0.5, 0.8333, 0.2368], ["N", 0.5, 0.3333, 0.2368], ["N", 0.6667, 0.6667, 0.2368], ["N", 0.8333, 1.0, 0.2368], ["N", 0.6667, 0.1667, 0.2368], ["N", 0.8333, 0.5, 0.2368], ["N", 0.0, 0.8333, 0.2368], ["N", 1.0, 0.3333, 0.2368], ["H", 0.3333, 1.0, 0.2587], ["H", 0.1667, 0.1667, 0.2587], ["H", 0.3333, 0.5, 0.2587], ["H", 0.5, 0.8333, 0.2587], ["H", 0.6667, 0.6667, 0.2587], ["H", 0.6667, 0.1667, 0.2587], ["H", 0.8333, 0.5, 0.2587], ["H", 0.0, 0.8333, 0.2587], ["H", 1.0, 0.3333, 0.2587], ["O", 0.4908, 0.9952, 0.643], ["Sc", 0.8691, 0.6733, 0.7266], ["O", 0.1409, 0.1576, 0.6887], ["Sc", 0.1604, 0.4977, 0.6707], ["O", 0.0785, 0.8431, 0.8462], ["O", 0.8361, 0.2286, 0.9167], ["Sc", 0.3208, 0.2998, 0.6699], ["Sc", 0.0096, 0.3373, 0.9415], ["O", 0.9574, 0.8152, 0.6924], ["Sc", 0.8207, 0.3389, 0.6699], ["Sc", 0.0424, 0.7306, 0.7796], ["O", 0.6444, 0.3123, 0.9589], ["Sc", 0.1588, 0.5665, 0.8828], ["Sc", 0.2489, 0.7563, 0.7286], ["O", 0.3454, 0.6836, 0.9606], ["O", 0.3052, 0.0035, 0.6932], ["O", 0.3443, 0.0766, 0.8482], ["Sc", 0.6804, 0.6786, 0.9379], ["Sc", 0.5005, 0.1034, 0.8741], ["Sc", 0.6541, 0.0253, 0.8259], ["O", 0.3288, 0.1559, 0.641], ["O", 0.0905, 0.801, 0.7373], ["O", 0.9822, 0.0385, 0.7393], ["Ga", 0.6797, 0.18, 0.7697], ["O", 0.3663, 0.4108, 0.7577], ["Sc", 0.6132, 0.5418, 0.8738], ["O", 0.1616, 0.8043, 0.9574], ["O", 0.5248, 0.6145, 0.905], ["O", 0.3149, 0.636, 0.6418], ["Sc", 0.3475, 0.8445, 0.9368], ["O", 0.4914, 0.3248, 0.692], ["Sc", 0.8279, 0.1729, 0.8774], ["O", 0.8446, 0.0808, 0.8406], ["Sc", 0.5322, 0.7869, 0.8815], ["O", 0.4305, 0.0216, 0.9115], ["O", 0.357, 0.8023, 0.7974], ["O", 0.8889, 0.7779, 0.7721], ["O", 0.6588, 0.5865, 0.7362], ["O", 0.8159, 0.172, 0.6412], ["O", 0.9782, 0.3124, 0.6881], ["O", 0.2676, 0.1228, 0.743], ["O", 0.6543, 0.1557, 0.6903], ["O", 0.4912, 0.9235, 0.853], ["O", 0.8798, 0.1556, 0.9649], ["O", 0.028, 0.0813, 0.799], ["Sc", 0.5065, 0.874, 0.767], ["Sc", 0.8561, 0.4091, 0.8333], ["Sc", 0.8693, 0.942, 0.7752], ["O", 0.6408, 0.8456, 0.6434], ["Sc", 0.4798, 0.2032, 0.9356], ["O", 0.6948, 0.851, 0.9581], ["Sc", 0.9354, 0.6984, 0.8723], ["O", 0.4216, 0.6081, 0.8072], ["Ga", 0.3259, 0.9954, 0.6549], ["O", 0.6137, 0.5367, 0.7994], ["O", 0.6433, 0.6646, 0.6844], ["O", 0.2311, 0.6625, 0.8452], ["O", 0.0109, 0.5559, 0.8066], ["O", 0.5759, 0.2518, 0.7527], ["O", 0.4319, 0.7207, 0.737], ["O", 0.7943, 0.6708, 0.9026], ["Sc", 0.238, 0.5964, 0.8045], ["Sc", 0.4853, 0.1519, 0.7123], ["O", 0.1611, 0.4331, 0.9103], ["O", 0.9869, 0.362, 0.8561], ["Sc", 0.7112, 0.0376, 0.9396], ["O", 0.8363, 0.6711, 0.9611], ["O", 0.692, 0.2019, 0.8538], ["O", 0.3465, 0.7172, 0.9038], ["O", 0.9585, 0.9895, 0.64], ["Ga", 0.3461, 0.2434, 0.864], ["O", 0.4435, 0.4158, 0.8478], ["Sc", 0.2927, 0.8583, 0.833], ["O", 0.8148, 0.2975, 0.7948], ["Sc", 0.0102, 0.6821, 0.6672], ["O", 0.3243, 0.1509, 0.9599], ["O", 0.309, 0.2018, 0.798], ["O", 0.4887, 0.4832, 0.6417], ["Sc", 0.6577, 0.4626, 0.7652], ["O", 0.0404, 0.6402, 0.899], ["O", 0.1893, 0.3729, 0.9617], ["Sc", 0.3909, 0.4142, 0.8049], ["O", 0.1633, 0.3275, 0.6428], ["O", 0.167, 0.838, 0.6412], ["O", 0.2015, 0.9164, 0.7961], ["O", 0.4797, 0.2779, 0.8923], ["O", 0.8624, 0.5261, 0.755], ["Sc", 0.4592, 0.5572, 0.7283], ["O", 0.7274, 0.0614, 0.7512], ["Sc", 0.8932, 0.1471, 0.7232], ["Sc", 0.1261, 0.9958, 0.7147], ["Sc", 0.8163, 0.8356, 0.6671], ["O", 0.5071, 0.5303, 0.9592], ["O", 0.9891, 0.4936, 0.9602], ["O", 0.5245, 0.9927, 0.96], ["Sc", 0.1702, 0.2301, 0.7644], ["O", 0.1744, 0.3752, 0.8019], ["O", 0.6342, 0.7156, 0.8527], ["O", 0.3391, 0.4969, 0.6896], ["Sc", 0.6551, 0.4909, 0.6693], ["O", 0.6855, 0.3593, 0.6425], ["O", 0.1528, 0.6541, 0.6917], ["O", 0.6811, 0.964, 0.8983], ["O", 0.8314, 0.674, 0.6429], ["O", 0.7882, 0.5259, 0.8536], ["O", 0.1613, 0.1797, 0.8542], ["Sc", 0.9808, 0.6483, 0.94], ["O", 0.9978, 0.5038, 0.6444], ["O", 0.8094, 0.0106, 0.6859], ["O", 0.0239, 0.2967, 0.7499], ["O", 0.4097, 0.9611, 0.7428], ["O", 0.1555, 0.6215, 0.7614], ["O", 0.671, 0.8692, 0.7957], ["Ga", 0.6088, 0.6946, 0.8136], ["Sc", 0.1518, 0.0272, 0.825], ["Sc", 0.482, 0.6436, 0.6611], ["O", 0.5447, 0.06, 0.7948], ["Sc", 0.3425, 0.5347, 0.9353], ["O", 0.8337, 0.5199, 0.6905], ["Sc", 0.3621, 0.0764, 0.7743], ["Sc", 0.9953, 0.1613, 0.6626], ["Sc", 0.0427, 0.2326, 0.8304], ["Sc", 0.9805, 0.438, 0.7681], ["Ga", 0.6661, 0.0279, 0.6631]]}, "definitions": "The barrier for holes is the channel's valence edge less the insulator's, and that for electrons is the insulator's conduction edge less the channel's. By our own rule, the glass's valence edge passes over one filled level for every 20 anions, which in oxides usually puts it 0.2 to 0.7 eV under the highest, and with nitrogen can put it further. Its conduction edge passes over up to as many empty levels that are spread over fewer than ten atoms.", "run_times": ["r²SCAN and HSE06 on the channel's crystal (4 atoms): 11 s on 16 vCPUs (Intel Xeon).", "melt, quench and vibrations of the glass with PET-MAD, 6 runs (105 atoms): 1,717 to 2,238 s each on 4 vCPUs (AMD EPYC).", "r²SCAN relaxation of the glass in the DFT code, 6 runs (105 atoms): 118 to 232 s each on 16 vCPUs (AMD EPYC, Intel Xeon).", "levels of the glass in the DFT code, once with HSE06 and twice with dielectric-dependent PBE0, 6 runs (105 atoms): 243 to 508 s each on 16 vCPUs (AMD EPYC, Intel Xeon).", "melt and quench of the insulator on the channel with PET-MAD, 10 runs (292 atoms): 1,080 to 1,748 s each on 16 vCPUs (AMD EPYC).", "r²SCAN relaxation of the stack in the DFT code, 10 runs (382 atoms): 403 to 910 s each on 16 vCPUs (AMD EPYC, Intel Xeon)."]}